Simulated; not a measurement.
{"formula": "Ba3Cu2", "space_group": "P4/mbm", "property": "plasma frequency and Fermi velocity", "method": {"name": "r²SCAN", "program": "The DFT code and BoltzTraP2 26.3.1", "known_error": "In our tests on 28 metals, its plasma frequencies missed the measured ones by 13% in the median and were mostly too high, most of all in the magnets Fe and FeSn, at 1.7 and 2.6 times the measured."}, "notes": ["BoltzTraP2 interpolated the bands from 399 irreducible k-points. The sums over the Fermi surface are at 300 K, without spin–orbit coupling. The plasma frequency is Drude's, unscreened. All electrons are taken to have one mean free path λ, which isn't calculated. Correlations that make electrons heavier are left out."], "values": {"plasma_frequency_eV": 2.14, "rms_fermi_velocity_1e5_m_per_s": 3.42, "resistivity_times_mean_free_path_1e-16_ohm_m2": 38.2, "lowest_plasma_frequency_eV": 2.0, "highest_plasma_frequency_eV": 2.4, "resistivity_times_mean_free_path_along_best_axis_1e-16_ohm_m2": 30.6, "resistivity_times_mean_free_path_along_worst_axis_1e-16_ohm_m2": 43.6}, "structure": {"cell": {"a": 8.639, "c": 4.894}, "sites": [["Ba", "2a", 0, 0, 0], ["Ba", "4h", 0.1665, 0.6665, 0.5], ["Cu", "4g", 0.3998, 0.8998, 0]], "relaxed_in": "r²SCAN", "starting_structure": "a calculated one from the Open Quantum Materials Database"}, "ground_state": {"method": "r²SCAN", "program": "dft", "energy_above_hull_meV_per_atom": 82, "magnetic_order": "none"}, "notes_on_the_results": {"notes": ["The plasma frequency is 2.00 eV in the ab plane and 2.40 along c, with a root mean square of 2.14. On their own k-mesh, these sums have 0.55 states per eV and atom at the Fermi level.", "The resistivity times λ is 43.6 × 10⁻¹⁶ Ω m² in the ab plane and 30.6 along c, with a harmonic mean of 38.2.", "The remaining notes are on the crystal's structure and ground state.", "Another structure of this formula, one built by analogy with a form of Ba₃Ag₂, in space group R-3, lies 11 meV per atom below the crystal."]}, "run_times": {"this_property": ["r²SCAN single point with band energies (10 atoms, 128 k-points, bands at 33 k-points): 25 s on 4 vCPUs (Intel Xeon).", "r²SCAN single point with band energies, 6 runs (10 atoms, 128 k-points): from 10 s (bands at 74 k-points) to 31 s (bands at 320 k-points) on 16 vCPUs, summing to 2.2 min.", "BoltzTraP2, band interpolation and Boltzmann transport, 4 runs (10 atoms, 7 bands): from 2 s (33 irreducible k-points) to 3 s (399 irreducible k-points) on 4 vCPUs (AMD EPYC), summing to 10 s.", "Together these used 38 vCPU-minutes."]}}